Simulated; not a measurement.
{"formula": "NiPd5S", "space_group": "P4/mmm", "property": "magnetic ground state among collinear orders", "method": {"name": "r²SCAN", "program": "dft", "known_error": "On metals of V to Ni other than oxides and halides in our tests, it told rightly whether a magnet has a net moment or is an antiferromagnet in 82 of 96, made strong magnets' net moments 14% too large on average, and gave moments to 13 of 22 that have no magnetic order. Its competing phases and elements may have used any of our builds. Put on one zero, their energies agreed within 0.13 meV per atom in nine of ten, but about one magnetic run in fifty ended in another state."}, "notes": ["The moments are spins alone, and a site's is that within a sphere whose radius is about 0.4 of its atom's shortest bond.", "A label such as Pd2 counts that element's sites, in the structure's order.", "Plain r²SCAN's moments in the antiferromagnetic metals that we tested were about right where the measured ones are large, but 1 to 2 μB too high where those are about 2 μB or less. Plain r²SCAN also gives moments, small or large, to many metals that have no magnetic order."], "caution": "Some of these results are doubtful; see the notes after them.", "values": {"magnetic_order": "antiferromagnetic", "kind_of_order_is_decided_in_this_method": false, "net_moment_μB_per_formula_unit": 0.0, "site_moments_μB": {"Ni": [1.41, -1.41], "Pd2": [0.08, -0.08, 0.0]}, "list_of_orders_from_another_structure_or_filling": [{"order": "the ground state's order (spins opposed in half of the Ni–Ni pairs at 3.89 Å and none at 6.81 Å)", "energy_meV_per_magnetic_atom": -194}, {"order": "spins opposed in half of the Ni–Ni pairs at 3.89 Å and all at 6.81 Å", "energy_meV_per_magnetic_atom": -158}, {"order": "spins opposed in all of the Ni–Ni pairs at 3.89 Å and all at 6.81 Å", "energy_meV_per_magnetic_atom": -19.8}, {"order": "parallel spins", "energy_meV_per_magnetic_atom": 0}]}, "structure": {"cell": {"a": 3.911, "c": 6.784}, "sites": [["Ni", "1a", 0, 0, 0], ["Pd", "1c", 0.5, 0.5, 0], ["Pd", "4i", 0, 0.5, 0.2826], ["S", "1d", 0.5, 0.5, 0.5]], "relaxed_in": "r²SCAN", "starting_structure": "a calculated one from the Alexandria database"}, "ground_state": {"method": "r²SCAN", "program": "dft", "energy_above_hull_meV_per_atom": 61}, "notes_on_the_results": {"notes": ["By their coarse meshes of k-points, the list's energies can be several meV off.", "The magnetic order is undecided, since the lowest states are too close to rank with confidence. One of them has a net moment of 1.9 μB per formula unit, and the values are for another. Spins are opposed in half of the Ni–Ni pairs at 3.91 Å and in all at 5.53 Å. The spins form alternating (100) layers, 3.9 Å apart.", "This is the lowest state found from seven collinear starts. The list's distances and energies, per Ni, are from rougher runs with fewer k-points, on the structure to which parallel spins first relaxed. With the two compared states relaxed and with the full k-points, this state lies 3.6 meV per Ni below parallel spins. The list leaves out further states, from +17.3 up.", "Parallel spins gain 212 meV per Ni by a distortion that changes the crystal's symmetry, to which an opposed order led, and the comparison allows for that.", "In its magnetic order, a distortion strains the crystal by up to 0.9% and shifts atoms by up to 0.02 Å, which is averaged out in the structure that is given.", "The list is from before parallel spins gained 212 meV per Ni, so its differences hold much of that gain, and aren't couplings of the spins."]}}